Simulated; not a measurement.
{"formula": "Mg2FeSbO6", "space_group": "R3", "property": "band gap and magnetic moments under pressure", "method": {"name": "r²SCAN+U (U = 2.5 eV on Fe), from cells of slightly less and more volume with the shape and atoms relaxed, at 0 K", "program": "dft", "known_error": "In our tests of r²SCAN on nine mostly stiff crystals without moments, the gap's dE/d ln V was on average 1.0 eV from the measured one and its dE/dP 7 meV per GPa, though a soft crystal's error per GPa can be many times that, and those tests say nothing of a magnet's slopes."}, "notes": ["The slopes leave out spin–orbit coupling, which can change them.", "The remaining notes are on the crystal's structure and ground state.", "In our tests on oxides, the gap in r²SCAN with a U missed measured ones by 0.5 eV on average, and was about as often too wide as too narrow.", "r²SCAN+U can choose the wrong magnetic order, or give one to a crystal that really has none."], "values": {"gap_slope_with_pressure_meV_per_GPa": 6.3, "gap_slope_with_log_volume_eV": -1.12, "least_direct_gap_slope_with_log_volume_eV": -1.69, "log_moment_slope_with_log_volume": 0.01, "hydrostatic_bulk_modulus_GPa": 179}, "structure": {"cell": {"a": 5.149, "c": 13.811}, "sites": [["Mg", "3a", 0, 0, 0], ["Mg", "3a", 0, 0, 0.4955], ["Fe", "3a", 0, 0, 0.2104], ["Sb", "3a", 0, 0, 0.7038], ["O", "9b", 0.0385, 0.3514, 0.7719], ["O", "9b", 0.042, 0.6813, 0.2741]], "relaxed_in": "r²SCAN+U (U = 2.5 eV on Fe)", "starting_structure": "a calculated one from the Alexandria database"}, "ground_state": {"method": "r²SCAN+U", "program": "dft", "energy_above_hull_meV_per_atom": 16, "band_gap_eV": 2.82, "band_gap_with_spin_orbit_eV": 2.82, "magnetic_order": "antiferromagnetic"}, "notes_on_the_results": {"notes": ["With 2% less and more volume (steps of 0.02 in ln V), and the shape and atoms relaxed, in the same magnetic order, the pressure changes by +3.74 and −3.42 GPa, which is a bulk modulus of 179 GPa. Each 1% of volume changes a by 0.31% and c by 0.38%.", "The r²SCAN+U gap changes by +21 meV when squeezed and by −24 meV when stretched, so dE/d ln V is −1.12 eV and dE/dP is 6.3 meV per GPa.", "The least direct gap changes by +32 meV when squeezed and by −36 meV when stretched, so its dE/d ln V is −1.69 eV and its dE/dP is 9.4 meV per GPa.", "The integral of the spin density's size, which is 0.49 μB per atom, changes by −0.02% when squeezed and by +0.02% when stretched, so d ln m/d ln V is 0.01."]}, "run_times": {"this_property": ["r²SCAN+U relaxation in a fixed cell, 9 runs (20 atoms, 192 k-points, spin-polarised): from 65 s (2 steps) to 98 s (5 steps) on 16 vCPUs (AMD EPYC), summing to 13 min.", "r²SCAN+U single point with band energies, 3 runs (20 atoms, 192 k-points, bands at 95 k-points, spin-polarised): 52 to 63 s each on 16 vCPUs (AMD EPYC), summing to 2.9 min.", "Together these used 4.1 vCPU-hours."]}}